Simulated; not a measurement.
{"formula": "VAgGa", "space_group": "P2_1/m", "property": "Bader charges", "method": {"name": "r²SCAN, with Bader's analysis of the density", "program": "our DFT code", "known_error": "In our tests on over 100 crystals, our DFT code's and VASP's mean charges of an element differed by 0.01 e in the median, and by about 0.3 e at most, in perchlorates, where our DFT code's match a calculation with all the electrons."}, "notes": ["A Bader charge is not an oxidation state: in a salt it's usually smaller, and in an alloy it also counts how the atoms share the space.", "Our own script averages the atoms' charges, and gives any maximum of the density on a bond between two like atoms of a non-metal or metalloid to those atoms.", "Electrons between the atoms, as in an electride, count as an atom's unless the density has a maximum there.", "The remaining notes are on the crystal's structure and ground state.", "r²SCAN's large moments on V made several metals' volumes over 5% too large in our tests."], "caution": "The crystal's structure or ground state is in some doubt; see the notes after the results.", "values": {"mean_charges_e": {"V": 0.66, "Ag": -0.26, "Ga": -0.39}, "mean_basin_volumes_Å3": {"V": 12.4, "Ag": 17.4, "Ga": 16.7}}, "structure": {"cell": {"a": 2.825, "b": 4.414, "c": 7.497, "beta": 96.91}, "sites": [["V", "2e", 0.1275, 0.25, 0.0937], ["Ag", "2e", 0.7305, 0.25, 0.4296], ["Ga", "2e", 0.3997, 0.25, 0.7831]], "relaxed_in": "r²SCAN", "starting_structure": "a calculated one from the Alexandria database"}, "ground_state": {"method": "r²SCAN", "program": "our DFT code", "energy_above_hull_meV_per_atom": 71, "magnetic_order": "antiferromagnetic"}, "notes_on_the_results": {"notes": ["The remaining notes are on the crystal's structure and ground state.", "Only some starts reach its moments, and DFT often gives such a metal moments that the real one lacks, so this one's may not be real."]}, "run_times": {"this_property": ["Our DFT code, r²SCAN single point with Bader charges (12 atoms, 480 k-points, spin-polarised): 65 s on 16 vCPUs (Intel Xeon)."]}}